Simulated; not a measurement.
{"formula": "MnGeP2", "space_group": "I-42d", "property": "relaxed structure and ground state", "method": {"name": "r²SCAN0", "program": "dft", "in_general": "The crystal is relaxed with density functional theory in a plane-wave PAW code, using r²SCAN0, a hybrid of r²SCAN with a quarter of exact exchange, with spin. DFT starts from a learned potential's guess (PET-MAD or PET-OMat) where that lies near the starting structure, and from the starting structure too where the guess goes far. A few collinear magnetic orders are tried wherever a moment survives, and the relaxation keeps the starting symmetry unless such an order lowers it. All this is at 0 K, for perfectly ordered crystals, without zero-point energy, spin–orbit coupling, a Hubbard U or long-range dispersion forces. Here r²SCAN relaxes each crystal first and searches its magnetic orders. r²SCAN0 then relaxes it again on a coarser k-mesh, and its energy is corrected to the usual mesh by the change that r²SCAN shows between the two. In HSE06, where we tested it, that leaves an error of about 2 meV per atom in an insulator, and up to 20 in a metal. Where both functionals give a crystal no moments and a gap of over 0.15 eV, and r²SCAN shows that the coarser mesh displaces its structure, that is corrected in the same way."}, "structure": {"cell": {"a": 5.649, "c": 10.569}, "sites": [["Mn", "4a", 0, 0, 0], ["Ge", "4b", 0, 0, 0.5], ["P", "8d", 0.2741, 0.25, 0.125]], "relaxed_in": "r²SCAN0", "starting_structure": "a calculated one from the Alexandria database", "before_relaxation": {"space_group": "I-42d", "cell": {"a": 5.5, "c": 10.689}, "sites": [["Mn", "4a", 0, 0, 0], ["Ge", "4b", 0, 0, 0.5], ["P", "8d", 0.2387, 0.25, 0.125]]}}, "values": {"volume_Å3_per_atom": 21.08, "density_g_per_cm3": 3.73, "formation_energy_eV_per_atom": -0.346, "band_gap_eV": 2.9, "least_direct_gap_eV": 3.21, "magnetic_order": "antiferromagnetic", "net_spin_moment_μB_per_formula_unit": 0.0, "largest_atomic_spin_moment_μB": 4.3}, "notes_on_the_results": {"notes": ["Relaxed MnGeP₂: space group I-42d, 8 atoms in the primitive cell, 21.08 Å³ per atom, 3.73 g/cm³", "Neighbours: Mn has 4 P at 2.48 Å [MnP₄ tetrahedron, angles 107 to 116°]. Ge has 4 P at 2.32 Å [GeP₄ tetrahedron]. P has 2 Ge at 2.32 Å and 2 Mn at 2.48 Å. The shortest Mn–Mn distance is 3.87 Å, Mn–Ge 3.87 Å and Ge–Ge 3.87 Å.", "Formation energy: −0.346 eV per atom, from antiferromagnetic δ-Mn (space group Im-3m, not its usual form), Ge (space group Fd-3m) and black P (space group Cmce; measured enthalpies usually start from red P or else from white P, which lies higher).", "Magnetism: antiferromagnetic, with no net moment. Spins are opposed in all of the Mn–Mn pairs at 3.87 Å. The spins form alternating (001) layers, 2.6 Å apart. The moments within atomic spheres, whose radii are about 0.4 of each atom's shortest bond and so grow with it, are Mn ±4.30 μB. r²SCAN searched the magnetic orders from six collinear starts, and its best with opposed spins was then relaxed in r²SCAN0, as were parallel spins. In r²SCAN0 it lies 88 meV per Mn below them. In r²SCAN itself, the best order with opposed spins lies 198 meV per Mn below parallel spins. The parallel state has little or no gap there.", "r²SCAN had relaxed the crystal to 20.58 Å³ per atom.", "Band gap (r²SCAN0): 2.90 eV, indirect, from Γ to the zone-boundary point k = (0, 0, 1). The least direct gap is 3.21 eV, at Γ. On this structure r²SCAN's gap is 1.31 eV, from a point near k = (0.61, 0.17, 0) to the zone-boundary point k = (0, 0, 1), and its least direct gap is 1.52 eV. Here k is in the reciprocal axes of the conventional cell."]}, "run_times": {"this_calculation": ["The learned potential PET-OMat, first guess at the structure, which DFT may not use (8 atoms): 13 s on 4 vCPUs (AMD EPYC).", "r²SCAN single point, 14 runs (8 atoms, spin-polarised): from 6 s (32 k-points) to 24 s (600 k-points) on 4 vCPUs (AMD EPYC), summing to 3.0 min.", "r²SCAN single point, 4 runs (16 atoms, spin-polarised, light settings): from 7 s to 25 s (both of those: 128 k-points) on 16 vCPUs, summing to 54 s.", "r²SCAN relaxation (8 atoms, 245 k-points, spin-polarised, 6 steps): 8 s on 16 vCPUs (AMD EPYC).", "r²SCAN relaxation (8 atoms, 75 k-points, spin-polarised, 5 steps): 11 s on 4 vCPUs (AMD EPYC).", "r²SCAN0 single point, 3 runs (8 atoms, 32 k-points, spin-polarised): 18 to 42 s each on 16 vCPUs (AMD EPYC), summing to 79 s.", "r²SCAN0 single point, 3 runs (8 atoms, 32 k-points, spin-polarised): 29 to 72 s each on 16 vCPUs, summing to 2.6 min.", "r²SCAN0 relaxation, 3 runs (8 atoms, 32 k-points, spin-polarised, 5 steps): 40 s to 2.2 min each on 16 vCPUs (AMD EPYC), summing to 4.8 min.", "r²SCAN single point with band energies, 2 runs (8 atoms, 245 k-points, spin-polarised): 10 s (bands at 45 k-points) and 45 s (bands at 84 k-points) on 16 vCPUs.", "r²SCAN single point with band energies (8 atoms, 245 k-points, bands at 17 k-points, spin-polarised): 15 s on 4 vCPUs (AMD EPYC).", "r²SCAN0 single point with band energies (8 atoms, 75 k-points, bands at 6 k-points, spin-polarised): 43 s on 16 vCPUs (AMD EPYC).", "Together these used 3.3 vCPU-hours."]}}